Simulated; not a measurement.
{"title": "Next cycle's ligand exchange, on β-Si₃N₄(0001) with 6.0 NH₂ and 6.0 NH per nm²: first TaCl₅ binds at N–H and loses Cl as HCl; then NH₃ replaces the grafted group's Cl with NH₂, releasing HCl (four times); and in this step BCl₃ binds at the grafted group's N–H and loses Cl as HCl", "sort": "next cycle's ligand exchange", "process": "Steps of this sort occur in a precursor's half-cycle of atomic layer deposition. These molecules and this surface are one of many combinations that were calculated for comparison, and need not be a working process.", "equation": "Ta–N–H* + BCl₃ → Ta–N–BCl₂* + HCl", "notation": "A star marks what is bound to the surface. The atoms before a grafted atom count the surface's hydrogens that its ligands have taken, and it may be bonded to more.", "surface": "β-Si₃N₄(0001) with 6.0 NH₂ and 6.0 NH per nm², carrying the product of N–H* + TaCl₅ → N–TaCl₄* + HCl, and then of N–TaCl₄* + NH₃ → N–TaCl₃(NH₂)* + HCl, and then of N–TaCl₃(NH₂)* + NH₃ → N–TaCl₂(NH₂)₂* + HCl, and then of N–TaCl₂(NH₂)₂* + NH₃ → N–TaCl(NH₂)₃* + HCl, and then of N–TaCl(NH₂)₃* + NH₃ → N–Ta(NH₂)₄* + HCl. Its Ta atom is bonded to one NH of the face's own", "molecules": ["TaCl₅, tantalum pentachloride", "NH₃, ammonia", "BCl₃, boron trichloride", "HCl, hydrogen chloride"], "series": [{"series": "on β-Si₃N₄(0001) with 6.0 NH₂ and 6.0 NH per nm²: first TaCl₅ binds at N–H and loses Cl as HCl; then NH₃ replaces the grafted group's Cl with NH₂, releasing HCl (four times); and in this step MCl₃ binds at the grafted group's N–H and loses Cl as HCl", "what_changes": "the central atom M", "here": "B"}, {"series": "on β-Si₃N₄(0001) with 6.0 NH₂ and 6.0 NH per nm², at a grafted M–NH₂: BCl₃ binds at N–H and loses Cl as HCl", "what_changes": "the hydroxide or amide that is grafted beneath", "here": "Ta(NH₂)₄"}], "method": {"slab": "The slab was cut from the bulk crystal, with five atomic planes. Its lowest layers are held at the bulk's places, and their cut bonds are capped with H. Its top was annealed with the learned potential PET-MAD-S 1.6, and r²SCAN+rVV10 then chose among several forms. The cell has r²SCAN+rVV10's own lattice constants. The crystal's own narrow channels run straight through the slab, to its held back. For this record DFT relaxed all but the 60 held atoms of the slab's 171 (TaSi₄₅N₇₃H₅₂), in a periodic cell of 13.16 by 13.16 Å at 120° (1.50 nm²) that is 25 Å high. Any DFT that went into making the slab beforehand, as for its lattice constants, was done in our DFT code, another plane-wave PAW code.", "dft": "Plane-wave PAW DFT in VASP 6.6.1, with a cutoff of 500 eV, the Γ point alone, Gaussian smearing of 0.01 eV and a dipole correction. Each gas is one molecule in a box, at the same cutoff. The PAW datasets are VASP's B_GW, Cl_h, H_GW, N_GW_new, Si and Ta_sv_GW, whose projectors are applied in real space on slabs. Structures were converged on r²SCAN+rVV10's own forces, to 0.03 eV/Å unless a doubt says otherwise, by our optimiser, in which a learned potential only chooses the next point. Each energy is then a single point from a fresh start, with its total moment held at a whole number. Where a closed shell on a slab had orbitals that polarise easily, or a narrow gap, a start with opposed moments was tried too, and a triplet if that won, if the gap was narrow or, in r²SCAN+rVV10, if one atom had filled and empty levels close together. A molecule with a small gap was tried at other total moments. Other methods began from r²SCAN+rVV10's moments, and on a slab kept an open shell's total. The lowest state is given, and that search can miss a lower one. The values in HSE06-D3(BJ), rev-vdW-DF2 and RPBE are such single points on r²SCAN+rVV10's structures, and not those methods' own minima or saddles. RPBE has no dispersion term, so can put a state that dispersion binds, as it does a large adsorbed molecule, far too high. Short launches in RPBE start each run, seed its spins, and print the charges of r²SCAN+rVV10's orbitals, which they then hold still. Their energies and forces, of which VASP can warn, aren't used.", "search": "Paths were searched with the potential PET-MAD (PET-MAD-S 1.6, learned from r²SCAN without spin), with D3(BJ) added. From 24 choices of reacting atoms it relaxed 217 poses with the bonds half made, tried to climb from 32 of them to saddles, and drove the bonds from 20 other starts, and found 43 paths, repeats included. The choices were of these sorts: at an NH₂ bonded to one Ta, with that group's own hydrogen; at an NH₂ bonded to one Ta, with the proton brought to an NH₂ bonded to one Ta; at an NH₂ bonded to one Ta, with the proton brought to an NH bonded to one Si and one Ta. A second learned potential made 169 further searches for saddles and relaxed 200 poses of the adsorbed gas. The path that is given began as the second potential's proposal. 8 of the lowest paths were then tried in DFT. The record gives one that runs downhill from the gas if there is one, and otherwise the lowest, preferring those without side reactions. Each saddle has a negative curvature in DFT, and was followed down on both sides. A lower path, or another reaction altogether, may exist. Any barrier between the gas and the path's start wasn't searched for in DFT.", "clusters": "A value “on a cluster” is the slab's in HSE06-D3(BJ), plus the named method's less HSE06-D3(BJ)'s on H10BCl3N5Ta, which is cut from each structure around the reacting atoms, with H on its 1 cut bonds. A gas is its own cluster. Those runs are PySCF's, all-electron and scalar-relativistic (X2C), with density fitting and no counterpoise correction. The functionals are in x2c-TZVPPall with added diffuse functions, and the VV10 and rVV10 terms are evaluated on densities that were converged without them. Whatever the cluster leaves out, such as most of a molecule's binding by dispersion, stays the hybrid's. As a test of the cut, the change from r²SCAN+rVV10 to HSE06-D3(BJ) in the barrier differs by 0.01 eV between cluster and slab, or 2% of that value. In six other cases, ωB97M-V's values on a cluster lay a mean 0.07 eV (6%) from its values on the whole slab in our DFT code, mostly binding more, and 0.19 eV (25%) for one adsorption.", "zero_point_terms": "They are harmonic, from the vibrations of 11 atoms at and around the reacting bonds, with all the others held. Each is for r²SCAN+rVV10's own states, and needn't suit a method whose value is between others. DFT's are from central differences of 0.03 Å, which soften the turning of an X–H, so that a free H₂'s or HF's reads up to about 200i cm⁻¹. "}, "known_errors": ["This sort of step missed our check against measurements. Against 4 measured apparent activation energies, of silanes with silica's OH and of water with Al–CH₃, with zero-point terms added, r²SCAN+rVV10 was off by 0.27 eV on average (31% of their mean size), and too low in 2. On the same structures the error was 0.26 eV (30%) in HSE06-D3(BJ), 0.28 eV (33%) in rev-vdW-DF2, 0.48 eV (56%) in RPBE. Of 5 differences over 0.3 eV between those cases, r²SCAN+rVV10 had the right sign in 3, and was off by 0.45 eV (55%) on average. One reference was measured in supercritical CO₂, and one is our slope through two measured rates. No barrier of a metal precursor, or on a nitride, was checked. As a rough test of energies, one molecule's ligand exchanges in r²SCAN+rVV10 released this share of a whole cycle's measured heat, which includes the film's condensation: 72% for Al₂O₃. These checks, and any counts of repeated searches, are from calculations in our DFT code, another code. On our DFT code's structures for 81 cases, VASP's barriers and energies differed from that code's by a mean 0.016 eV in r²SCAN+rVV10 (1.4% of their mean size), by 0.009 eV or less in HSE06-D3(BJ) and RPBE (under 1%), and by 0.031 eV in rev-vdW-DF2 (3%). In the 38 quickest of 64 cases that were repeated whole, r²SCAN+rVV10's values differed by a median 0.013 eV (1%). But three of those searches ended with another path or site, and had values up to fourfold, or 1.5 eV, apart.", "In 97 random steps of this kind, searched with one potential, a second search with twice the tries found a path more than 0.1 eV lower, or one with no barrier, in 16, where barriers averaged 0.9 eV. Three slower ones hadn't ended, and neither search can find a mechanism that wasn't among its routes.", "In our DFT code, a finer k-mesh moved barriers and reaction energies by under 0.01 eV on average (under 1%), and by 0.17 eV at most.", "Energies are electronic ones, extrapolated to no smearing, with no zero-point, thermal or entropy terms and no spin–orbit coupling. They hold for this slab and coverage, and the slab's size wasn't varied for this case."], "reacting_bonds": {"site_and_mechanism": "at an NH₂ bonded to one Ta, with the proton brought to an NH₂ bonded to one Ta (as the search began, since a pair that it drew together doesn't meet on the path)", "bonds_to_form": ["B172–N160"], "bonds_to_break": ["N160–H161", "B172–Cl173"], "pairs_that_the_search_drew_together": ["H161–Cl173", "H161–N169"]}, "outcome": "Two saddles were found on the path. The path's largest rise is from the adsorbed complex to the products apart.", "values": [{"quantity": "barrier", "definition": "The energy of saddle 1 less that of the adsorbed complex. It's the path's largest rise from a minimum to a later saddle. The path itself starts 0.21 eV above the latter, and no barrier between those two was calculated.", "eV": {"r²SCAN+rVV10": 0.94, "HSE06-D3(BJ)": 1.0, "rev-vdW-DF2": 0.91, "RPBE": 0.95, "ωB97M-V on a cluster": 1.07}, "agreement": "The slab's 3 methods with dispersion span 0.09 eV, or 10% of r²SCAN+rVV10's value.", "zero_point_term_to_add_eV": {"r²SCAN+rVV10": -0.07}}, {"quantity": "saddle's energy from the gas", "definition": "The energy of saddle 1 less that of the reactants apart. It's negative where the saddle lies below the gas's level.", "eV": {"r²SCAN+rVV10": -1.2, "HSE06-D3(BJ)": -1.23, "rev-vdW-DF2": -1.09, "RPBE": -0.1, "ωB97M-V on a cluster": -1.13}, "agreement": "The slab's 3 methods with dispersion agree on the sign, and span 0.14 eV, or 12% of r²SCAN+rVV10's value. RPBE, without dispersion, has the same sign as r²SCAN+rVV10.", "zero_point_term_to_add_eV": {"r²SCAN+rVV10": -0.04}}, {"quantity": "reverse barrier", "definition": "The energy of saddle 1 less that of intermediate 1. It's the largest such rise on the way back from the path's end.", "eV": {"r²SCAN+rVV10": 0.81, "HSE06-D3(BJ)": 0.82, "rev-vdW-DF2": 0.77, "RPBE": 0.85, "ωB97M-V on a cluster": 0.88}, "agreement": "The slab's 3 methods with dispersion span 0.05 eV, or 6% of r²SCAN+rVV10's value.", "zero_point_term_to_add_eV": {"r²SCAN+rVV10": -0.15}}, {"quantity": "largest rise", "definition": "Each method's own largest rise from one state to a later one, between the reactants and the products, among the states that it calculated. In r²SCAN+rVV10 it's from the adsorbed complex to the products apart.", "eV": {"r²SCAN+rVV10": 1.53, "HSE06-D3(BJ)": 1.57, "rev-vdW-DF2": 1.44, "RPBE": 0.95, "ωB97M-V on a cluster": 1.53}, "agreement": "The slab's 3 methods with dispersion span 0.13 eV, or 8% of r²SCAN+rVV10's value.", "zero_point_term_to_add_eV": {"r²SCAN+rVV10": -0.12}}, {"quantity": "adsorption energy", "definition": "The energy of the adsorbed complex less that of the reactants apart. It's negative where the gas binds, before it reacts. Only places near the reacting sites were searched.", "eV": {"r²SCAN+rVV10": -2.14, "HSE06-D3(BJ)": -2.23, "rev-vdW-DF2": -2.0, "RPBE": -1.05, "ωB97M-V on a cluster": -2.2}, "agreement": "The slab's 3 methods with dispersion agree on the sign, and span 0.23 eV, or 11% of r²SCAN+rVV10's value. RPBE, without dispersion, has the same sign as r²SCAN+rVV10.", "zero_point_term_to_add_eV": {"r²SCAN+rVV10": 0.03}}, {"quantity": "reaction energy", "definition": "The energy of the products apart less that of the reactants apart. It's negative where the step releases energy. The surface after was relaxed from this path's end, and may not be in its lowest form.", "eV": {"r²SCAN+rVV10": -0.61, "HSE06-D3(BJ)": -0.66, "rev-vdW-DF2": -0.56, "RPBE": -0.2, "ωB97M-V on a cluster": -0.67}, "agreement": "The slab's 3 methods with dispersion agree on the sign, and span 0.10 eV, or 16% of r²SCAN+rVV10's value. RPBE, without dispersion, has the same sign as r²SCAN+rVV10.", "zero_point_term_to_add_eV": {"r²SCAN+rVV10": -0.09}}, {"quantity": "reaction energy to the lowest product found", "definition": "The same equation's energy, to the lowest product of a separate search over sites and conformers, which a learned potential proposed and DFT relaxed. No path to that product was calculated. This case's series take this value. Its route or site, before it relaxed: at an NH₂ bonded to one Ta, with the proton brought to an NH bonded to one Si and one Ta. In it N134 is bonded to H139, Si86 and Ta159; N163 is bonded to H164, B172 and Ta159; B172 is bonded to N163, Cl173 and Cl175.", "eV": {"r²SCAN+rVV10": -0.83, "HSE06-D3(BJ)": -0.88, "rev-vdW-DF2": -0.76, "RPBE": -0.38}, "agreement": "The slab's 3 methods with dispersion agree on the sign, and span 0.12 eV, or 14% of r²SCAN+rVV10's value. RPBE, without dispersion, has the same sign as r²SCAN+rVV10."}, {"quantity": "reaction energy before anything leaves", "definition": "The energy of the path's end less that of the reactants apart. At the path's end the acid is a salt, with its proton on N169, 2.1 Å from the halide.", "eV": {"r²SCAN+rVV10": -1.9, "HSE06-D3(BJ)": -1.92, "rev-vdW-DF2": -1.76, "RPBE": -0.92, "ωB97M-V on a cluster": -1.86}, "agreement": "The slab's 3 methods with dispersion agree on the sign, and span 0.16 eV, or 8% of r²SCAN+rVV10's value. RPBE, without dispersion, has the same sign as r²SCAN+rVV10.", "zero_point_term_to_add_eV": {"r²SCAN+rVV10": 0.11}}, {"quantity": "desorption energy of what leaves", "definition": "The energy of the products apart less that of the path's end. It includes the surface's relaxation afterwards, and no barrier to it was searched for. At the path's end the acid is a salt, with its proton on N169, 2.1 Å from the halide.", "eV": {"HSE06-D3(BJ)": 1.26, "rev-vdW-DF2": 1.19, "RPBE": 0.71, "ωB97M-V on a cluster": 1.19}, "zero_point_term_to_add_eV": {"r²SCAN+rVV10": -0.2}}], "rate_constants": {"about": "log₁₀ of rates in s⁻¹ over one saddle at one site, by harmonic transition-state theory. Each takes its method's energies, and r²SCAN+rVV10's quantum vibrations of the atoms that the zero-point terms cover, with those under 50 cm⁻¹ raised to that. The spread is that of the methods with dispersion. It isn't the whole error, since tunnelling, other paths, anharmonic motion and the other atoms' entropy are left out. None is given where a barrier is too low for the theory, or from a molecule that the method binds by under 3kT. They haven't been checked against measurements, and aren't rates of growth or etching.", "tables": [{"of": "From the adsorbed complex over saddle 1. The molecule can desorb instead, so this doesn't rank gases by how readily they react. The products lie above this saddle, so the whole step can be far slower. ", "rates": [{"celsius": 100, "log10_per_second": {"r²SCAN+rVV10": 0.8, "HSE06-D3(BJ)": 0.0, "rev-vdW-DF2": 1.2, "RPBE": 0.8, "ωB97M-V on a cluster": -0.9}, "spread_in_decades": 2.1}, {"celsius": 200, "log10_per_second": {"r²SCAN+rVV10": 3.3, "HSE06-D3(BJ)": 2.7, "rev-vdW-DF2": 3.6, "RPBE": 3.3, "ωB97M-V on a cluster": 2.0}, "spread_in_decades": 1.6}, {"celsius": 300, "log10_per_second": {"r²SCAN+rVV10": 4.9, "HSE06-D3(BJ)": 4.4, "rev-vdW-DF2": 5.2, "RPBE": 4.9, "ωB97M-V on a cluster": 3.8}, "spread_in_decades": 1.4}, {"celsius": 400, "log10_per_second": {"r²SCAN+rVV10": 6.0, "HSE06-D3(BJ)": 5.6, "rev-vdW-DF2": 6.3, "RPBE": 6.0, "ωB97M-V on a cluster": 5.1}, "spread_in_decades": 1.2}]}, {"of": "Backwards from intermediate 1 over saddle 1. The molecule can desorb instead, so this doesn't rank gases by how readily they react.", "rates": [{"celsius": 100, "log10_per_second": {"r²SCAN+rVV10": 3.6, "HSE06-D3(BJ)": 3.4, "rev-vdW-DF2": 4.1, "RPBE": 2.9, "ωB97M-V on a cluster": 2.6}, "spread_in_decades": 1.5}, {"celsius": 200, "log10_per_second": {"r²SCAN+rVV10": 5.5, "HSE06-D3(BJ)": 5.3, "rev-vdW-DF2": 5.9, "RPBE": 5.0, "ωB97M-V on a cluster": 4.7}, "spread_in_decades": 1.2}, {"celsius": 300, "log10_per_second": {"r²SCAN+rVV10": 6.7, "HSE06-D3(BJ)": 6.6, "rev-vdW-DF2": 7.0, "RPBE": 6.3, "ωB97M-V on a cluster": 6.1}, "spread_in_decades": 0.9}, {"celsius": 400, "log10_per_second": {"r²SCAN+rVV10": 7.6, "HSE06-D3(BJ)": 7.5, "rev-vdW-DF2": 7.9, "RPBE": 7.2, "ωB97M-V on a cluster": 7.0}, "spread_in_decades": 0.9}]}]}, "notes": ["Where two minima follow each other on the path, the saddle between them wasn't located. They can differ in conformation or in bonding.", "HSE06-D3(BJ)'s exact exchange is on VASP's coarser grid (PRECFOCK = Fast). "], "states": {"about": "All of these are r²SCAN+rVV10's, unless a key names another method. An atom's number is its place in the cell, and a bonded neighbour is any atom within about 1.3 times the sum of the covalent radii, which at a saddle can be a mere contact. Energies count from the surface before the step, with any arriving gas far away. An imaginary wavenumber is from DFT's curvature along a direction that the optimiser's model gave, so its size is roughly a lower limit. Stiff vibrations are the harmonic ones above 1300 cm⁻¹, of the atoms around the reacting bonds alone. A slab's gap and edges are those of the whole thin slab at its k-points, surface states and underside included, so they aren't the material's own. Where a molecule has no bound empty level, its LUMO is a state of its box. The dipole is the whole cell's, and is positive where its positive end is on top. Bader's charges are from VASP's smooth valence density, in basins that critic2 found, and in tests lay up to 0.23 e from those of our DFT code (about 6% of Si's, and 10% of H's). ", "in_order": [{"state": "the surface before the step", "is": "a minimum", "lengths_Å": {"N160–H161": 1.01, "H161–N169": 2.81}, "stiff_vibrations_per_cm": [1519, 1541, 3477, 3524, 3567, 3632], "bonded_neighbours_Å": {"N160": "H161 1.01, H162 1.01, Ta159 2.00", "H161": "N160 1.01", "N169": "H170 1.01, H171 1.02, Ta159 2.05"}, "bader_charges_e": {"N160": -1.41, "H161": 0.44, "N169": -1.39}, "gap_eV": {"r²SCAN+rVV10": 3.38, "HSE06-D3(BJ)": 4.11}, "band_edges_from_the_vacuum_eV": {"r²SCAN+rVV10": {"highest_filled": -4.37, "lowest_empty": -0.98}, "HSE06-D3(BJ)": {"highest_filled": -4.96, "lowest_empty": -0.85}}, "dipole_e_Å": 0.65}, {"state": "the arriving gas", "is": "a molecule of BCl₃", "lengths_Å": {"B172–Cl173": 1.74}, "bonded_neighbours_Å": {"B172": "Cl173 1.74, Cl174 1.74, Cl175 1.74", "Cl173": "B172 1.74"}, "bader_charges_e": {"B172": 2.09, "Cl173": -0.69}, "homo_lumo_gap_eV": {"r²SCAN+rVV10": 5.67, "HSE06-D3(BJ)": 6.54}}, {"state": "the adsorbed complex", "is": "a minimum off the path, the lowest that was found with the gas whole, which may lie at another site", "energy_eV": -2.14, "lengths_Å": {"B172–Cl173": 1.85, "B172–N163": 1.55, "B172–H165": 2.06}, "stiff_vibrations_per_cm": [1527, 1534, 3444, 3480, 3568, 3575], "bonded_neighbours_Å": {"N163": "H164 1.03, H165 1.03, B172 1.55, Ta159 2.34", "H165": "N163 1.03", "B172": "N163 1.55, Cl173 1.85, Cl174 1.87, Cl175 1.89", "Cl173": "B172 1.85"}, "bader_charges_e": {"N163": -1.6, "H165": 0.46, "B172": 2.08, "Cl173": -0.73, "sum over the atoms from the gas": -0.09}, "gap_eV": {"r²SCAN+rVV10": 2.83, "HSE06-D3(BJ)": 3.77}, "dipole_e_Å": -0.23, "other_bonds_since_the_reactants": "N163–B172 formed"}, {"state": "the path's start", "is": "a minimum", "energy_eV": -1.93, "lengths_Å": {"B172–N160": 1.51, "N160–H161": 1.02, "B172–Cl173": 1.83, "H161–Cl173": 2.73, "H161–N169": 2.59}, "other_bonds_since_the_reactants": "Ta159–Cl175 formed"}, {"state": "saddle 1", "is": "a saddle", "energy_eV": -1.2, "lengths_Å": {"B172–N160": 1.47, "N160–H161": 1.27, "B172–Cl173": 1.82, "H161–Cl173": 3.08, "H161–N169": 1.34}, "angles_deg": {"H161–N160–B172": 114, "Cl173–B172–N160": 118}, "imaginary_wavenumber_per_cm": 1298, "stiff_vibrations_per_cm": [1489, 1603, 1681, 3412, 3453, 3559], "bonded_neighbours_Å": {"N160": "H162 1.02, H161 1.27, B172 1.47, Ta159 2.17", "H161": "N160 1.27, N169 1.34, Ta159 2.26", "N169": "H170 1.01, H171 1.02, H161 1.34, Ta159 2.25", "B172": "N160 1.47, Cl173 1.82, Cl174 1.86, Cl175 2.07", "Cl173": "B172 1.82"}, "bader_charges_e": {"N160": -1.74, "H161": 0.51, "N169": -1.4, "B172": 2.08, "Cl173": -0.73}, "gap_eV": {"r²SCAN+rVV10": 2.93, "HSE06-D3(BJ)": 3.86}, "dipole_e_Å": -0.34, "other_bonds_since_the_reactants": "Ta159–Cl175 formed"}, {"state": "intermediate 1", "is": "a minimum", "energy_eV": -2.0, "lengths_Å": {"B172–N160": 1.44, "N160–H161": 2.64, "B172–Cl173": 1.89, "H161–Cl173": 2.55, "H161–N169": 1.02}, "stiff_vibrations_per_cm": [1635, 1657, 3343, 3462, 3467, 3521], "bonded_neighbours_Å": {"N160": "H162 1.02, B172 1.44, Ta159 2.00", "H161": "N169 1.02", "N169": "H170 1.02, H161 1.02, H171 1.02, Ta159 2.37", "B172": "N160 1.44, Cl174 1.84, Cl173 1.89, Cl175 2.05", "Cl173": "B172 1.89"}, "bader_charges_e": {"N160": -1.74, "H161": 0.48, "N169": -1.33, "B172": 2.09, "Cl173": -0.73}, "gap_eV": {"r²SCAN+rVV10": 3.08, "HSE06-D3(BJ)": 4.02}, "dipole_e_Å": -0.46, "other_bonds_since_the_reactants": "Ta159–Cl175 formed"}, {"state": "intermediate 2", "is": "a minimum", "energy_eV": -1.92, "lengths_Å": {"B172–N160": 1.48, "N160–H161": 2.68, "B172–Cl173": 1.97, "H161–Cl173": 2.34, "H161–N169": 1.03}}, {"state": "saddle 2", "is": "a saddle", "energy_eV": -1.73, "lengths_Å": {"B172–N160": 1.42, "N160–H161": 2.65, "B172–Cl173": 2.61, "H161–Cl173": 2.13, "H161–N169": 1.04}, "angles_deg": {"H161–N160–B172": 80, "Cl173–B172–N160": 101}, "stiff_vibrations_per_cm": [1310, 1612, 1655, 3022, 3422, 3439, 3517], "bonded_neighbours_Å": {"N160": "H162 1.02, B172 1.42, Ta159 2.00", "H161": "N169 1.04", "N169": "H170 1.02, H171 1.02, H161 1.04, Ta159 2.31", "B172": "N160 1.42, Cl175 1.79, Cl174 1.79", "Cl173": "none"}, "bader_charges_e": {"N160": -1.71, "H161": 0.52, "N169": -1.37, "B172": 2.11, "Cl173": -0.74}, "gap_eV": {"r²SCAN+rVV10": 2.81, "HSE06-D3(BJ)": 3.71}, "dipole_e_Å": -0.16}, {"state": "the path's end", "is": "a minimum", "energy_eV": -1.9, "lengths_Å": {"B172–N160": 1.37, "N160–H161": 2.69, "B172–Cl173": 4.14, "H161–Cl173": 2.1, "H161–N169": 1.05}, "stiff_vibrations_per_cm": [1337, 1393, 1627, 1653, 2901, 3057, 3438, 3511], "bonded_neighbours_Å": {"N160": "H162 1.04, B172 1.37, Ta159 2.04", "H161": "N169 1.05", "N169": "H170 1.02, H171 1.02, H161 1.05, Ta159 2.29", "B172": "N160 1.37, Cl174 1.76, Cl175 1.81", "Cl173": "none"}, "bader_charges_e": {"N160": -1.81, "H161": 0.53, "N169": -1.36, "B172": 2.12, "Cl173": -0.8}, "gap_eV": {"r²SCAN+rVV10": 2.74, "HSE06-D3(BJ)": 3.62}, "dipole_e_Å": 0.04}, {"state": "the surface after the step", "is": "a minimum", "lengths_Å": {"B172–N160": 1.37}, "stiff_vibrations_per_cm": [1389, 1537, 3210, 3507, 3609], "bonded_neighbours_Å": {"N160": "H162 1.03, B172 1.37, Ta159 2.09", "N169": "H170 1.01, H171 1.01, Ta159 2.03", "B172": "N160 1.37, Cl175 1.77, Cl174 1.81"}, "bader_charges_e": {"N160": -1.8, "N169": -1.4, "B172": 2.11}, "gap_eV": {"r²SCAN+rVV10": 2.9, "HSE06-D3(BJ)": 3.79}, "band_edges_from_the_vacuum_eV": {"r²SCAN+rVV10": {"highest_filled": -4.95, "lowest_empty": -2.05}, "HSE06-D3(BJ)": {"highest_filled": -5.54, "lowest_empty": -1.75}}, "dipole_e_Å": 0.17}, {"state": "the leaving gas", "is": "a molecule of HCl", "lengths_Å": {"H161–Cl173": 1.28}, "stiff_vibrations_per_cm": [2975], "bonded_neighbours_Å": {"H161": "Cl173 1.28", "Cl173": "H161 1.28"}, "bader_charges_e": {"H161": 0.29, "Cl173": -0.29}, "homo_lumo_gap_eV": {"r²SCAN+rVV10": 7.8, "HSE06-D3(BJ)": 8.31}}]}, "structures": {"about": "Positions in Å of the reacting groups and the atoms that hold them, with the vacuum along +z. The slab is periodic in its plane, so two bonded atoms may be printed a cell apart. The minima and saddles are r²SCAN+rVV10's.", "the path's start": "Ta159 2.18 8.97 16.32; N160 0.79 7.16 16.51; H161 -0.14 7.56 16.47; H162 0.84 6.45 15.76; N169 0.55 10.01 16.92; H170 0.15 10.09 17.84; H171 -0.05 10.50 16.25; B172 1.02 6.54 17.87; Cl173 -0.51 6.17 18.79; Cl174 2.15 5.08 17.76; Cl175 1.97 8.01 18.83", "saddle 1": "Ta159 2.26 8.91 16.30; N160 0.85 7.27 16.46; H161 0.12 8.30 16.65; H162 0.65 6.72 15.62; N169 0.20 9.61 16.87; H170 -0.01 9.84 17.83; H171 -0.28 10.28 16.27; B172 1.10 6.48 17.67; Cl173 -0.34 6.05 18.70; Cl174 2.21 5.01 17.42; Cl175 2.18 7.90 18.72", "saddle 2": "Ta159 2.19 8.73 16.25; N160 1.55 6.94 16.86; H161 -0.61 8.46 16.63; H162 1.88 6.23 16.20; N169 0.01 9.29 16.78; H170 -0.11 9.50 17.77; H171 -0.36 10.07 16.25; B172 0.72 6.36 17.86; Cl173 -1.64 6.60 16.76; Cl174 0.70 4.57 18.01; Cl175 0.37 7.30 19.34", "the path's end": "Ta159 2.13 8.70 16.23; N160 1.79 6.70 16.50; H161 -0.61 7.90 16.71; H162 1.35 6.14 15.75; N169 -0.03 8.74 16.97; H170 -0.06 8.75 17.99; H171 -0.56 9.56 16.66; B172 1.97 6.10 17.72; Cl173 -2.00 6.33 16.55; Cl174 1.80 4.37 18.05; Cl175 2.46 7.18 19.08"}, "run_times": ["search for the lowest product with the learned potential PET-MAD and D3(BJ), 6 runs (165 to 175 atoms): 679 to 1,334 s each on 16 vCPUs (AMD EPYC, Intel Xeon).", "first guesses at the step's saddles with the learned potential PET-MAD and D3(BJ), 6 runs (165 to 175 atoms): 619 to 1,138 s each on 16 vCPUs (AMD EPYC, Intel Xeon).", "relaxations with a learned potential, and not DFT, 7 runs (163 to 175 atoms): 26 to 55 s each on one shared H100.", "checks of the proposed structures with the learned potential PET-MAD and D3(BJ), 7 runs (165 to 175 atoms): 49 to 450 s each on 8 vCPUs (AMD EPYC, Intel Xeon).", "search for the step's paths with the learned potential PET-MAD and D3(BJ) (175 atoms): 7,974 s on 16 vCPUs (AMD EPYC).", "searches for saddles and their ends with a learned potential, and not DFT, 3 runs (175 atoms): 33 to 345 s each on one shared H100.", "single points of a molecule or a capped cluster in HSE06-D3(BJ), ωB97M-V, r²SCAN+rVV10, in a triple-zeta basis, in PySCF, 4 runs (2 to 18 atoms): 8 to 214 s each on 8 vCPUs (AMD EPYC, Intel Xeon).", "single points of a molecule or a capped cluster in HSE06-D3(BJ), ωB97M-V, r²SCAN+rVV10, in a triple-zeta basis, in PySCF, 5 runs (20 atoms): 167 to 269 s each on 16 vCPUs (AMD EPYC, Intel Xeon)."]}